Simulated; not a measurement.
{"formula": "YTe2", "space_group": "P4/nmm", "property": "Seebeck coefficient against doping and temperature", "of": {"carriers": "holes"}, "method": {"name": "Boltzmann equation at a constant relaxation time, on HSE06's bands with spin–orbit coupling, as our own script fitted them to its levels and r²SCAN's", "program": "The DFT code and BoltzTraP2 26.3.1", "known_error": "In our tests on five undoped semimetals at 300 K, it had the wrong sign in two, and missed the measured coefficients by 8 to 79 μV/K, while it gave another, Fe₂VAl, a false gap of about 1 eV. In later tests with the DFT code on ScAs and WSi₂, whose bands overlap by over 1 eV, it had the right signs, and missed their small coefficients by up to 7 μV/K. Our only test on a doped crystal whose bands overlap by over 0.1 eV in r²SCAN was Cu₃SbSe₄, which is really a semiconductor, and there it missed measured coefficients by up to 370 μV/K."}, "notes": ["Each mass is that of one parabolic band with as many holes and the same conductivity or Seebeck coefficient. Those are of the holes alone, and count the undoped crystal's own among them. The Seebeck mass is null where no such band was found.", "While one sign of carrier conducts, the coefficient depends on how the relaxation time changes with energy, and not on its length. The second set of values has scattering in proportion to the density of states, which in doped crystals missed measurements by more, nearly always falling short, and sometimes had the wrong sign. Among undoped semimetals it had the measured sign in CoSi, NbP, NbAs, TaAs and ScAs, but on r²SCAN's bands not in Fe₂VAl.", "Doping only moves the Fermi level in the static crystal's bands, which is crude at 10²¹ per cm³. Phonon drag and polarons are left out, and whether the crystal can be so doped or so heated isn't calculated.", "The remaining notes are on the crystal's structure and ground state.", "A real form can lie above another if it is made at high pressure or temperature. DFT can also misrank two forms, as r²SCAN puts rutile above anatase, and hcp Co above bcc."], "caution": "Some of these results are doubtful; see the notes after them.", "values": {"seebeck_coefficient_microvolt_per_K": null}, "structure": {"origin_choice": 2, "cell": {"a": 4.429, "c": 8.847}, "sites": [["Y", "2c", 0.25, 0.25, 0.271], ["Te", "2a", 0.75, 0.25, 0], ["Te", "2c", 0.25, 0.25, 0.6286]], "relaxed_in": "r²SCAN+rVV10", "starting_structure": "a calculated one from the Materials Project"}, "ground_state": {"method": "r²SCAN+rVV10", "program": "dft", "energy_above_hull_meV_per_atom": 40, "magnetic_order": "none"}, "notes_on_the_results": {"notes": ["The fit to HSE06's levels misses by more than our check allows. The interpolation misses further points by about 19 meV, which is more than our check allows. So the figures are only a guide, and aren't counted as this crystal's values.", "The bands are r²SCAN's, corrected by a fit to HSE06's own levels at 73 k-points. Near the edges the fit misses a point that is left out of it by about 50 meV, on average.", "The bands have an overlap of 4.76 eV, against an overlap of 4.25 eV in r²SCAN with spin–orbit coupling. A narrow gap or an overlap can change much with the method, and these results with it. HSE06 was made self-consistent on a thin k-mesh, which can widen a narrow gap by about 0.05 eV.", "Within 0.3 eV of their top, the valence bands have maxima at a point near k = (0.5, 0.5, 0.17) (2 valleys) and at M (one valley, 0.01 eV lower). Here k is in the reciprocal axes of the conventional cell. Valleys with a barrier of under 15 meV between them count as one.", "BoltzTraP2 interpolated the bands from 682 k-points that symmetry leaves distinct, and misses further points in and around the overlap by about 19 meV.", "If the real crystal has a gap, even HSE06 may leave it too narrow or closed, since the structure was relaxed without one, which can move the bonds that set it.", "The undoped crystal's own electrons and holes change the coefficient by 10 μV/K or more up to 10²⁰ per cm³ at 300 K, up to 10²¹ at 600 K and up to 10²¹ at 900 K, and the second set's often at heavier doping and lower temperature too. Those values, of which some even have their sign reversed, hang on the overlap, and on giving electrons and holes the same relaxation time.", "The undoped values hang on the overlap, and the coefficient above all on the assumption that electrons and holes have the same relaxation time.", "The values without an axis are for grains of all orientations side by side. It can conduct under 5% as well along c as it does at best, so the coefficient there is of little use, and a few carriers of the other sign can set it.", "The highest power factor is sought among the dopings of 10¹⁷ to 10²¹ per cm³ that give the coefficient the carriers' own sign, and leave the Fermi level within 0.5 eV of the overlap. At 600 and 900 K it is still rising at one of those limits. At 300, 600 and 900 K its coefficient is under 100 μV/K in size, so the carriers' own conduction of heat would leave a poor thermoelectric.", "The remaining notes are on the crystal's structure and ground state.", "Another structure of this formula, one from Alexandria in space group Immm, lies 19 meV per atom below the crystal."]}, "run_times": {"this_property": ["r²SCAN single point, 2 runs (6 atoms): 5 s (75 k-points) and 11 s (512 k-points) on 4 vCPUs (AMD EPYC).", "r²SCAN single point with band energies (6 atoms, 294 k-points, bands at 144 k-points): 14 s on 4 vCPUs (AMD EPYC).", "r²SCAN+SOC single point with band energies, 9 runs (6 atoms, 294 k-points): from 9 s (bands at 10 k-points) to 28 s (bands at 128 k-points) on 16 vCPUs (AMD EPYC), summing to 2.9 min.", "Gaussian-process model of a hybrid's correction to the bands, 5 runs: 1 to 2 s each on 4 vCPUs (AMD EPYC), summing to 9 s.", "HSE06+SOC single point with band energies, 4 runs (6 atoms, 32 k-points, light settings): from 62 s (bands at 18 k-points) to 63 s (bands at 15 k-points) on 16 vCPUs (AMD EPYC), summing to 4.2 min.", "BoltzTraP2, band interpolation and Boltzmann transport (6 atoms, 17 bands, 682 irreducible k-points): 20 s on 4 vCPUs (AMD EPYC).", "BoltzTraP2, band interpolation and search for valleys (6 atoms, 17 bands, 682 irreducible k-points): 12 s on 4 vCPUs (AMD EPYC).", "Together these used 2.0 vCPU-hours."]}}